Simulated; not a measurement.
{"formula": "CaCo2In9", "space_group": "P6/mmm", "property": "magnetic ground state among collinear orders", "method": {"name": "r²SCAN", "program": "dft", "known_error": "On metals of V to Ni other than oxides and halides in our tests, it told rightly whether a magnet has a net moment or is an antiferromagnet in 82 of 96, made strong magnets' net moments 14% too large on average, and gave moments to 13 of 22 that have no magnetic order. Its competing phases and elements may have used any of our builds. Put on one zero, their energies agreed within 0.13 meV per atom in nine of ten, but about one magnetic run in fifty ended in another state."}, "notes": ["The moments are spins alone, and a site's is that within a sphere whose radius is about 0.4 of its atom's shortest bond.", "r²SCAN puts the magnetic metals Cr, Fe and Co too low in energy beside many of their compounds, so one that has been made can seem unstable, most of all where that element is among its competing phases.", "Plain r²SCAN's moments in the antiferromagnetic metals that we tested were about right where the measured ones are large, but 1 to 2 μB too high where those are about 2 μB or less. Plain r²SCAN also gives moments, small or large, to many metals that have no magnetic order."], "caution": "Some of these results are doubtful; see the notes after them.", "values": {"magnetic_order": "antiferromagnetic", "kind_of_order_is_decided_in_this_method": false, "net_moment_μB_per_formula_unit": 0.0, "site_moments_μB": {"Co": [0.56, -0.56]}, "list_of_orders": [{"order": "the ground state's order (spins opposed in all of the Co–Co pairs at 4.18 Å)", "energy_meV_per_magnetic_atom": -4.0}, {"order": "no moments", "energy_meV_per_magnetic_atom": 0}]}, "structure": {"cell": {"a": 8.703, "c": 4.179}, "sites": [["Ca", "1a", 0, 0, 0], ["Co", "2c", "1/3", "2/3", 0], ["In", "3f", 0.5, 0, 0], ["In", "6m", 0.2066, 0.4132, 0.5]], "relaxed_in": "r²SCAN", "starting_structure": "a calculated one from the Alexandria database"}, "ground_state": {"method": "r²SCAN", "program": "dft", "energy_above_hull_meV_per_atom": 51}, "notes_on_the_results": {"notes": ["By their coarse meshes of k-points, the list's energies can be several meV off.", "The magnetic order is undecided, since the lowest states are too close to rank with confidence. The values are for one of them. Spins are opposed in all of the Co–Co pairs at 4.18 Å and in none at 5.02 Å. The spins form alternating (001) layers, 4.2 Å apart. Only some starts reach its moments, and DFT often gives such a metal moments that the real one lacks, so this one's may not be real.", "This is the lowest state found from 11 collinear starts. The list's distances and energies, per Co, are from rougher runs with fewer k-points, on the structure relaxed from parallel spins. With the two compared states relaxed and with the full k-points, this state lies 2.9 meV per Co below the state without moments."]}}